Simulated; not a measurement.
{"formula": "HfZr6In5", "space_group": "P2/m", "property": "orbital make-up of the electronic states", "method": {"name": "r²SCAN, with Löwdin's projections of the states", "program": "our DFT code", "known_error": "In our tests on 61 crystals, our DFT code and VASP agreed within 0.05 eV on a centre and 1 point on a share nine times in ten, but another choice of orbitals often changes a share by 10 to 60% of itself, and typically moves a centre by 0.1 eV, or by 0.3 for an early metal's d and 0.7 for a metal's p."}, "notes": ["Our DFT code projects the states on free atoms' orbitals, made orthogonal by Löwdin's method, and our own script averages over energy, so counts and shares are approximate.", "A shell's centre is the mean energy of the middle 80% of its filled states, over all its element's atoms, and its marks are the means around their 10% and 90% points. Its count includes its share of the bonds, so a formally empty shell has one too.", "Energies are from the Fermi level, and states are counted down to −17 eV. A shell may have gaps between its marks, so its centre is a mean and needn't be a level. Weight in a distant band can pull a mark far out, and the centre too.", "Densities of states are of both spins, and are converged to about 5%, except beside narrow peaks and in dips. Those at the Fermi level are averaged over about 0.1 eV, so beside a steep edge they take in its tail.", "The rest of the states lies in shells that aren't named, such as most elements' outer s, or in no orbital, as between the atoms. Most metals' empty p shells aren't projected on, so their neighbours' counts and shares take in part of that weight.", "These states are calculated without spin–orbit coupling, which would split Hf 5d and In 5p."], "structure": {"cell": {"a": 5.372, "b": 6.366, "c": 7.776, "beta": 93.25}, "sites": [["Hf", "1a", 0, 0, 0], ["Zr", "2j", 0.5, 0.246, 0], ["Zr", "4o", 0.1612, 0.2488, 0.333], ["In", "1b", 0, 0.5, 0], ["In", "2m", 0.3297, 0, 0.673], ["In", "2n", 0.3364, 0.5, 0.6643]], "relaxed_in": "r²SCAN", "starting_structure": "a calculated one from the Alexandria database"}, "values": {"filled_shells": {"Hf 5d": {"electrons_per_atom": 3.0, "centre_eV": -1.34, "lower_mark_eV": -3.8, "upper_mark_eV": -0.2}, "Zr 4d": {"electrons_per_atom": 3.1, "centre_eV": -1.46, "lower_mark_eV": -4.3, "upper_mark_eV": -0.3}, "In 5s": {"electrons_per_atom": 1.1, "centre_eV": -6.06, "lower_mark_eV": -7.9, "upper_mark_eV": -3.1}, "In 5p": {"electrons_per_atom": 2.3, "centre_eV": -2.53, "lower_mark_eV": -5.9, "upper_mark_eV": -0.7}}, "states_at_the_fermi_level_per_eV_per_atom": 0.8, "mean_states_per_eV_per_atom_in_ranges_from_the_fermi_level": {"−1.5 to 0 eV": 0.9, "−0.3 to 0 eV": 0.84, "0 to 0.3 eV": 0.69, "0 to 1.5 eV": 0.62}, "shares_at_the_fermi_level_percent": {"Zr 4d": 67, "In 5p": 16, "Hf 5d": 11, "In 5s": 1, "the rest": 5}, "states_at_the_fermi_level_per_eV_per_atom_of_its_element": {"Hf 5d": 1.08, "Zr 4d": 1.07, "In 5s": 0.02, "In 5p": 0.3}}, "ground_state": {"method": "r²SCAN", "program": "our DFT code", "energy_above_hull_meV_per_atom": 33, "magnetic_order": "none"}, "notes_on_the_results": {"notes": ["Within 1.5 eV of the Fermi level the density of states, per eV and atom and averaged over about 0.1 eV, is highest (1.10) at −0.55 eV. It stays above half of that from −2.68 to +0.78 eV, which reaches beyond those 1.5 eV. Within 1.5 eV of the Fermi level it is lowest (0.46) at +1.05 eV."]}, "run_times": {"this_property": ["Our DFT code, r²SCAN single point with density of states (12 atoms, 210 k-points, 1,188-point k-mesh for the density of states): 57 s on 16 vCPUs (AMD EPYC)."]}}